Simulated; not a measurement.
{"formula": "GeO2", "space_group": "P4_2/mnm", "property": "a dopant's or impurity's charge states, levels and formation energy", "of": {"defect": "C on Ge's site"}, "series": ["Guests on Ge's site in GeO2 (P4_2/mnm)", "C on Ge's site in different crystals"], "results": {"r²SCAN": {"method": {"name": "r²SCAN supercell at one k-point, searched from several starting structures in PBEsol, corrected for its size, and set against HSE06's band edges, with the energies of the states that are stable or nearly so from a larger supercell of 234 atoms", "program": "VASP 6.6.1 for the supercells and the alignment of the band edges, and our DFT code for the host's permittivities, gap in HSE06 and competing phases, with our own scripts for the search, the relaxations and the size correction", "known_error": "As it's run here, against 16 measured levels of s and p elements on a site (12 in Si or Ge), this method was 0.09 eV off on average, or 7% of the gap (34% at worst), where guessing mid-gap is 31% off. That passed our mark. It gave no value for 2 more. The tests of the method as it's run here weren't blind: the calculation, and our rules for which values count, were refined after results on those cases had been seen, though nothing was fitted to them. Localised holes have come out as much as 0.8 eV too deep, which for Zn in Ga₂O₃ was 108% of the measured depth. Formation energies were checked only for 8 interstitial 3d metals in Si, and were 0.43 eV (16%) from measured ones on average, and mostly too low.", "formation_energies": "They are VASP's, all lowered by 0.34 eV, which is our DFT code's difference from it on single points at a charge of 0, each with its own elements. That is because VASP's PAW files here are lighter. The codes' difference can change with the guest's valence and bonds, so at another charge most of that shift may not apply."}, "values": {"host_band_gap_in_HSE06_eV": 3.76, "stable_charges": null, "transition_levels": [{"charges": "+4/+3", "above_valence_band_eV": 0.13, "below_conduction_band_eV": 3.62}, {"charges": "+3/+2", "above_valence_band_eV": null, "below_conduction_band_eV": null}, {"charges": "+2/+1", "above_valence_band_eV": null, "below_conduction_band_eV": null}, {"charges": "+1/0", "rests_on": "the carrier's orbital in the distorted cell without it, which avoids self-interaction", "above_valence_band_eV": 1.16, "below_conduction_band_eV": 2.59, "kind": "hole localised at the defect"}], "formation_energy_with_fermi_level_at_valence_band_top_eV": {"+4": 2.37, "+3": 2.5, "+2": null, "+1": 3.01, "0": 4.17, "-1": 8.81}, "formation_energy_with_fermi_level_in_mid_gap_eV": 4.17, "growth_for_these_energies": {"favours_the_defect": "most", "chemical_potentials_from_elements_at_0_K_eV": {"C": -1.89, "Ge": -3.25}, "in_equilibrium_with": ["solid CO₂ from the Materials Project"]}, "unpaired_electrons": {"+4": 0, "+3": 1, "+2": 0, "+1": 1, "0": 0}, "capture_of_a_carrier": {"charge_before": 1, "captures": "electron", "zero_phonon_line_eV": 2.59, "relaxation_energy_eV": 0.99, "mean_phonon_energy_meV": 78, "huang_rhys_factor": 12.8, "classical_barrier_to_nonradiative_capture_eV": 0.65, "emission_peak_if_radiative_eV": 1.6, "emission_width_at_300_K_eV": 0.69}}, "bader_charges": {"method": "Bader's partition of r²SCAN's density in our DFT code, on VASP's structures and spins, in units of e. They are usually much smaller than formal charges.", "by_the_cell's_charge": {"+4": {"guest": 2.29, "atom_that_it_replaces": 2.61, "nearest_neighbours": [{"element": "O", "count": 3, "mean_charge": -1.23, "in_the_perfect_crystal": -1.3}]}, "+3": {"guest": 2.14, "atom_that_it_replaces": 2.61, "nearest_neighbours": [{"element": "O", "count": 4, "mean_charge": -0.98, "in_the_perfect_crystal": -1.3}]}, "0": {"guest": 2.37, "atom_that_it_replaces": 2.61, "nearest_neighbours": [{"element": "O", "count": 3, "mean_charge": -1.25, "in_the_perfect_crystal": -1.3}]}}}, "second_code": {"method": "Our DFT code repeated the stable states in r²SCAN as single points on VASP's structures and spins, with its own PAW files and its own energies of the elements. It then searched each for a lower electronic state, with the spin free and the atoms held. The structures, the band edges, any change in a larger supercell and any hydrogen-like estimate are taken from the first calculation, so those aren't checked. For a localised carrier only the closed shell at its structure was repeated, since its energy is taken from that.", "levels_above_valence_band": {"(+4/+3)": {"VASP_eV": 0.13, "dft_eV": 0.24, "difference_as_percent_of_the_gap": 2.8}, "(+1/0)": {"VASP_eV": 1.16, "dft_eV": 1.06, "difference_as_percent_of_the_gap": -2.6}}, "formation_energy_from_the_elements_in_mid_gap": {"VASP_eV": 5.88, "dft_eV": 5.54, "difference_as_percent": -5.8}, "search_by_charge": {"+4": "It found no state more than 0.05 eV lower.", "+3": "It found no state more than 0.05 eV lower.", "0": "It found no state more than 0.05 eV lower."}}, "g0w0": {"method": "Our DFT code ran G₀W₀ from r²SCAN, without spin–orbit coupling, on the host's own cell, with a k-mesh of 5×3×3, and on the defect's closed shells, with the supercell's 96 sites and one k-point. A closed shell's quasiparticle gives the level with the atoms held, and our own code corrects that for the cell's size, taking its charge as a point. VASP's energy of the relaxation that follows is added where an electron leaves, and subtracted where one arrives. A level that takes several electrons at once is the mean of its steps. These levels weren't converged in the cell's size or checked against measurements, and a d or f level can depend strongly on the functional from which G₀W₀ starts.", "host's_gap_eV": 4.47, "levels": {"(+4/+3)": {"r²SCAN's_level_as_percent_of_HSE06's_gap": 4, "G₀W₀'s_level_above_its_valence_band_eV": 0.6, "as_percent_of_its_gap": 13, "steps": [{"from_charge": 4, "to_charge": 3, "G₀W₀'s_level_with_the_atoms_held_eV": 3.59, "r²SCAN's_relaxation_energy_eV": 3.01, "change_in_a_larger_supercell_eV": 0.02}]}}}}, "HSE06": {"method": {"name": "HSE06 supercell at one k-point, with the atoms relaxed from where r²SCAN left them after a search in PBEsol, and corrected for its size, with r²SCAN's changes of energy in a larger supercell of 234 atoms", "program": "Our DFT code, after the semilocal runs in VASP 6.6.1, with our own scripts for the search, the relaxations and the size correction", "known_error": "As it's run here, against 18 measured levels of s and p elements on a site (13 in Si or Ge), this method was 0.08 eV off on average, or 9% of the gap (36% at worst), and mostly too high, where guessing mid-gap is 32% off. That passed our mark. The tests of the method as it's run here weren't blind: the calculation, and our rules for which values count, were refined after results on those cases had been seen, though nothing was fitted to them. It usually binds a localised hole less deeply than the study in r²SCAN does."}, "values": {"host_band_gap_eV": 3.78, "stable_charges": null, "transition_levels": [{"charges": "+4/+3", "above_valence_band_eV": 0.44, "below_conduction_band_eV": 3.34}, {"charges": "+3/+1", "above_valence_band_eV": null, "below_conduction_band_eV": null}, {"charges": "+1/0", "above_valence_band_eV": 0.72, "below_conduction_band_eV": 3.06}], "capture_of_a_carrier": {"charge_before": 1, "captures": "electron", "zero_phonon_line_eV": 3.06, "relaxation_energy_eV": 1.29, "mean_phonon_energy_meV": 74, "huang_rhys_factor": 17.4, "classical_barrier_to_nonradiative_capture_eV": 0.61, "emission_peak_if_radiative_eV": 1.77, "emission_width_at_300_K_eV": 0.77}}}, "DD-RSH-CAM": {"method": {"name": "DD-RSH-CAM supercell at one k-point, with the atoms relaxed from where r²SCAN left them after a search in PBEsol, and corrected for its size, with r²SCAN's changes of energy in a larger supercell of 234 atoms", "program": "Our DFT code, after the semilocal runs in VASP 6.6.1, with our own scripts for the search, the relaxations and the size correction", "known_error": "As it's run here, against 16 measured levels of s and p elements on a site (13 in Si or Ge), this method was 0.10 eV off on average, or 10% of the gap (42% at worst), and mostly too high, where guessing mid-gap is 31% off. That passed our mark. It gave no value for 2 more. The tests of the method as it's run here weren't blind: the calculation, and our rules for which values count, were refined after results on those cases had been seen, though nothing was fitted to them. Localised holes have come out over 1 eV too deep, which for Li in MgO is over 150% of the measured depth."}, "values": {"host_band_gap_eV": 5.19, "stable_charges": null, "transition_levels": [{"charges": "+4/+1", "above_valence_band_eV": null, "below_conduction_band_eV": null}, {"charges": "+1/0", "above_valence_band_eV": 1.94, "below_conduction_band_eV": 3.26}], "capture_of_a_carrier": {"charge_before": 1, "captures": "electron", "zero_phonon_line_eV": 3.26, "relaxation_energy_eV": 1.41, "mean_phonon_energy_meV": 75, "huang_rhys_factor": 18.7, "classical_barrier_to_nonradiative_capture_eV": 0.61, "emission_peak_if_radiative_eV": 1.85, "emission_width_at_300_K_eV": 0.81}}}}, "agreement": "This defect has no settled list of stable charges in r²SCAN, HSE06 or DD-RSH-CAM, so the functionals aren't compared on those, or on whether it has donor or acceptor levels. Of the levels that can be compared, (+1/0) differs most: r²SCAN, HSE06 and DD-RSH-CAM put it 31%, 19% and 37% of the way up their gaps, and differ by 18% of the gap. Levels that aren't settled in r²SCAN, HSE06 and DD-RSH-CAM are left out of this comparison, and may differ more. These results aren't independent: the hybrids start from r²SCAN's structures and spins, or from each other's, and try no other charge, and r²SCAN takes HSE06's band edges.", "formation_energy_from_the_elements_in_mid_gap": {"about": "The guest comes from its element at 0 K, and any atom that it replaces returns to its own, so no compound limits their chemical potentials. The Fermi level is in the middle of HSE06's gap, and each method has its own lowest charge there. The elements have r²SCAN's structures and magnetic orders in each method, but for weak moments and moves worth under 0.05 eV, and any change that r²SCAN found in a larger supercell is added in each. Unless it's noted otherwise, the r²SCAN and rev-vdW-DF2 values are VASP's, shifted by our DFT code's difference from it on single points in r²SCAN. The HSE06 value comes from the same code and supercells as its levels, with no dispersion forces. The rev-vdW-DF2 value comes from single points in VASP on r²SCAN's structures and spins, at each charge within 0.5 eV of the lowest in r²SCAN. HSE06's and rev-vdW-DF2's formation energies haven't been checked against measurements. The shift of VASP's values is 0.34 eV downwards.", "r²SCAN": {"program": "VASP, shifted towards our DFT code", "charge": 0, "energy_eV": 5.54}, "HSE06": {"program": "our DFT code", "charge": 0, "energy_eV": 5.31, "by_charge_with_fermi_level_at_valence_band_top_eV": {"+1": 4.6, "0": 5.31}}, "rev-vdW-DF2": {"program": "VASP, shifted towards our DFT code", "charge": 0, "energy_eV": 4.86}, "agreement": {"on_the_sign": "they agree", "spread_eV": 0.68, "spread_as_percent_of_the_mean_size": 13}}, "explaining_quantities": {"about": "These are for the first supercell, and the charges that came out stable, except those whose energy is only an estimate. Each functional relaxes from the last one's structure, and stops once it's predicted to gain under 8 meV more (16 in r²SCAN, after its first step), so distances may be a few hundredths of an Å off its own minimum, or still the last one's. One k-point can split bonds that should be equal, by as much as 6% for a soft centre in a narrow gap, and so a splitting of that size doesn't show a real distortion. A guest's move off its site may be false too. Orbitals are Kohn–Sham ones at the supercell's one k-point, which misses the band edges, and count from that functional's own valence-band top with no correction for the cell's charge, so they aren't transition levels. The nearest atoms needn't all be bonded.", "host_band_edges_on_r²SCAN's_structure_with_the_mean_potentials_aligned": {"r²SCAN": {"valence_band_top_eV": 0.0, "conduction_band_bottom_eV": 2.48}, "HSE06": {"valence_band_top_eV": -0.94, "conduction_band_bottom_eV": 2.82}}, "host_static_permittivity_in_r²SCAN_principal_values": [10.5, 14.3, 14.3], "r²SCAN": {"moments_and_shares": "within VASP's atomic spheres", "nearest_atoms_of_the_replaced_atom_Å": {"O": [1.88, 1.88, 1.88, 1.88, 1.9, 1.9]}, "by_charge": {"+4": {"is_settled": false, "nearest_atoms_Å": {"O": [1.31, 1.32, 1.33, 1.98, 2.55, 2.59]}, "guest_off_its_site_Å": 0.97, "largest_move_of_a_host_atom_Å": 1.73, "the_cell's_moment_μB": 0, "highest_filled_orbital": {"eV": -0.29, "percent_on_the_guest": 0}, "lowest_empty_orbital": {"eV": 2.65, "percent_on_the_guest": 1}}, "+3": {"is_settled": false, "nearest_atoms_Å": {"O": [1.37, 1.38, 1.38, 1.48, 2.29, 2.56]}, "guest_off_its_site_Å": 0.72, "largest_move_of_a_host_atom_Å": 1.62, "the_cell's_moment_μB": 1, "moment_on_the_guest_μB": -0.01, "highest_filled_orbital": {"eV": -0.26, "percent_on_the_guest": 0}, "lowest_empty_orbital": {"eV": 0.94, "percent_on_the_guest": 0}}, "+1": {"is_settled": false, "nearest_atoms_Å": {"O": [1.29, 1.3, 1.3, 2.51, 2.64, 2.65]}, "guest_off_its_site_Å": 1.07, "largest_move_of_a_host_atom_Å": 0.37, "percent_of_the_trapped_carrier_on_the_guest": 0}, "0": {"is_settled": false, "nearest_atoms_Å": {"O": [1.3, 1.3, 1.31, 2.52, 2.62, 2.63]}, "guest_off_its_site_Å": 1.04, "largest_move_of_a_host_atom_Å": 0.36, "the_cell's_moment_μB": 0, "highest_filled_orbital": {"eV": 0.35, "percent_on_the_guest": 0}, "lowest_empty_orbital": {"eV": 3.43, "percent_on_the_guest": 4}}}}, "HSE06": {"moments_and_shares": "Hirshfeld's and Voronoi's, in our DFT code", "nearest_atoms_of_the_replaced_atom_Å": {"O": [1.88, 1.88, 1.88, 1.88, 1.91, 1.91]}, "by_charge": {"+4": {"is_settled": false, "nearest_atoms_Å": {"O": [1.29, 1.3, 1.31, 2.02, 2.54, 2.63]}, "guest_off_its_site_Å": 1.0, "largest_move_of_a_host_atom_Å": 1.76, "the_cell's_moment_μB": 0, "highest_filled_orbital": {"eV": -0.27, "percent_on_the_guest": 0}, "lowest_empty_orbital": {"eV": 4.15, "percent_on_the_guest": 2}}, "+3": {"is_settled": false, "nearest_atoms_Å": {"O": [1.37, 1.38, 1.38, 1.46, 2.28, 2.57]}, "guest_off_its_site_Å": 0.71, "largest_move_of_a_host_atom_Å": 1.64, "the_cell's_moment_μB": 1, "moment_on_the_guest_μB": 0.0, "highest_filled_orbital": {"eV": -0.25, "percent_on_the_guest": 0}, "lowest_empty_orbital": {"eV": 2.35, "percent_on_the_guest": 1}}, "+1": {"is_settled": false, "nearest_atoms_Å": {"O": [1.28, 1.28, 1.3, 2.5, 2.68, 2.68]}, "guest_off_its_site_Å": 1.08, "largest_move_of_a_host_atom_Å": 0.37, "the_cell's_moment_μB": 1, "moment_on_the_guest_μB": 0.0, "highest_filled_orbital": {"eV": -0.06, "percent_on_the_guest": 0}, "lowest_empty_orbital": {"eV": 1.96, "percent_on_the_guest": 0}}, "0": {"is_settled": false, "nearest_atoms_Å": {"O": [1.28, 1.29, 1.3, 2.51, 2.68, 2.68]}, "guest_off_its_site_Å": 1.05, "largest_move_of_a_host_atom_Å": 0.36, "the_cell's_moment_μB": 0, "highest_filled_orbital": {"eV": 0.23, "percent_on_the_guest": 0}, "lowest_empty_orbital": {"eV": 4.8, "percent_on_the_guest": 2}}}}, "DD-RSH-CAM": {"moments_and_shares": "Hirshfeld's and Voronoi's, in our DFT code", "nearest_atoms_of_the_replaced_atom_Å": {"O": [1.87, 1.87, 1.87, 1.87, 1.92, 1.92]}, "by_charge": {"+4": {"is_settled": false, "nearest_atoms_Å": {"O": [1.28, 1.29, 1.29, 2.05, 2.52, 2.66]}, "guest_off_its_site_Å": 1.03, "largest_move_of_a_host_atom_Å": 1.78, "the_cell's_moment_μB": 0, "highest_filled_orbital": {"eV": -0.25, "percent_on_the_guest": 0}, "lowest_empty_orbital": {"eV": 5.69, "percent_on_the_guest": 1}}, "+1": {"is_settled": false, "nearest_atoms_Å": {"O": [1.28, 1.28, 1.29, 2.49, 2.71, 2.71]}, "guest_off_its_site_Å": 1.09, "largest_move_of_a_host_atom_Å": 0.38, "the_cell's_moment_μB": 1, "moment_on_the_guest_μB": 0.0, "highest_filled_orbital": {"eV": 0.01, "percent_on_the_guest": 0}, "lowest_empty_orbital": {"eV": 4.28, "percent_on_the_guest": 0}}, "0": {"is_settled": false, "nearest_atoms_Å": {"O": [1.27, 1.27, 1.29, 2.5, 2.72, 2.72]}, "guest_off_its_site_Å": 1.08, "largest_move_of_a_host_atom_Å": 0.38, "the_cell's_moment_μB": 0, "highest_filled_orbital": {"eV": 0.25, "percent_on_the_guest": 0}, "lowest_empty_orbital": {"eV": 6.34, "percent_on_the_guest": 1}}}}}, "structure": {"host": {"relaxed_in": "r²SCAN", "relaxed_by": "our DFT code", "cell": {"a": 4.412, "c": 2.87}, "sites": [["Ge", "2a", 0, 0, 0], ["O", "4f", 0.3061, 0.3061, 0]], "starting_structure": "a measured one from the Crystallography Open Database"}, "defect_in_r²SCAN": {"supercell_vectors_Å": [[0.0, 8.823, -5.74], [8.823, 0.0, -5.74], [-8.823, 0.0, -5.74]], "the_16_nearest_atoms_from_the_guest_by_charge_Å": {"+4, not settled": [["O", 1.28, 0.29, 0.0], ["O", -0.64, 0.03, -1.15], ["O", -0.63, -0.08, 1.16], ["O", 0.16, -1.97, -0.13], ["O", -1.35, 2.17, 0.01], ["O", -1.27, -2.25, -0.1], ["O", 0.71, -2.1, -1.4], ["Ge", -2.23, 1.32, -1.42], ["Ge", -2.24, 1.31, 1.42], ["Ge", 2.29, 1.28, -1.49], ["O", -3.0, 0.37, -0.01], ["Ge", 2.3, 1.29, 1.48], ["Ge", 0.03, -0.96, -2.87], ["O", 0.88, 2.54, 1.41], ["O", 0.9, 2.57, -1.43], ["Ge", -0.01, -0.86, 2.99]], "+3, not settled": [["O", 1.19, 0.68, 0.02], ["O", -0.67, 0.07, 1.21], ["O", -0.72, 0.21, -1.16], ["O", 0.4, -1.42, -0.08], ["O", 0.91, -1.6, -1.37], ["O", -1.58, -2.02, 0.02], ["O", -1.38, 2.38, 0.05], ["Ge", -0.05, -0.69, -2.83], ["Ge", 2.19, 1.53, -1.45], ["Ge", -0.11, -0.62, 2.99], ["Ge", -2.26, 1.53, -1.38], ["Ge", 2.19, 1.54, 1.5], ["Ge", -2.28, 1.54, 1.46], ["O", -3.07, 0.61, 0.04], ["O", 1.3, 0.62, -2.82], ["O", 1.3, 0.57, 2.85]], "+1, not settled": [["O", -0.62, -0.06, -1.14], ["O", -0.62, -0.06, 1.14], ["O", 1.28, 0.24, 0.0], ["O", -1.34, 2.13, 0.0], ["O", 0.95, -1.99, -1.46], ["O", 0.95, -1.99, 1.46], ["O", -1.31, -2.38, 0.0], ["Ge", -2.2, 1.24, 1.42], ["Ge", -2.2, 1.24, -1.42], ["O", 0.92, 2.45, -1.41], ["O", 0.92, 2.45, 1.42], ["Ge", 2.32, 1.16, -1.49], ["Ge", 2.32, 1.16, 1.49], ["O", -2.99, 0.32, 0.0], ["Ge", 0.21, -1.19, -2.85], ["Ge", 0.21, -1.19, 2.85]], "0, not settled": [["O", -0.62, -0.05, -1.14], ["O", -0.62, -0.05, 1.14], ["O", 1.28, 0.27, 0.0], ["O", -1.33, 2.14, 0.0], ["O", 1.0, -1.93, 1.47], ["O", 1.0, -1.92, -1.48], ["O", -1.29, -2.42, 0.0], ["Ge", -2.2, 1.26, -1.42], ["Ge", -2.2, 1.27, 1.42], ["O", 0.93, 2.48, 1.41], ["O", 0.93, 2.48, -1.42], ["Ge", 2.33, 1.2, 1.49], ["Ge", 2.33, 1.2, -1.5], ["O", -3.0, 0.36, 0.0], ["Ge", 0.22, -1.15, 2.84], ["Ge", 0.22, -1.16, -2.85]]}}}, "notes": {"on all the methods": ["Charges from +4 to −2 were calculated, in a supercell of 96 atoms whose images lie 10.5 Å apart. There, at one mean-value k-point, away from Γ, VASP relaxed 98 defect structures with PBEsol, and then, with r²SCAN, the best at each charge that the defect held. A relaxation stops, often at its first step in the second functional, once it is predicted to gain under 4 meV more in the first or 8 meV in the second (16 after its first step), and that gain is counted. One that runs out of steps may have up to 50 meV left. The size correction (after Kumagai and Oba) uses a static permittivity of 10.5 to 14.3 by axis. Of the structures in PBEsol, 48 began from random distortions, at charges of +4, +3, +1 and 0, and 20 of these came to no usable end. Where PBEsol left other forms near the best there, the lowest few were relaxed in r²SCAN too. Last, twelve in PBEsol began from the best structure of a nearby charge. That stage found no clearly lower state that is counted.", "An electron that might trap itself beside it wasn't sought.", "This C has no valence electron left to give once the defect's charge is 0, so at +4 the further holes are on the host's atoms.", "Only the nearest neighbours are listed, so longer bonds may be left out.", "Every value leaves out spin–orbit coupling, which in r²SCAN hardly changes the host's gap.", "The host was relaxed with its symmetry kept. On a coarser k-mesh that both codes took, VASP's gap with the supercell's PAW files differs from our DFT code's in HSE06 by −0.042 eV (−1.1%), and in DD-RSH-CAM by −0.134 eV (−2.6%). The conduction-band bottom is set by our DFT code's gap, so depths below it from VASP's cells would change by as much against VASP's own.", "DD-RSH-CAM's share of exact exchange comes from the electronic permittivity in r²SCAN, and wasn't made self-consistent. Fitted to the screening in the random-phase approximation on r²SCAN's bands, its inverse range is 1.53 Å⁻¹.", "The search can still miss a lower structure. In 91 settled defects of a random sample, twelve further random starting structures at each charge that they held lowered the least energy at some Fermi level by over 0.1 eV in 11, in r²SCAN's first supercell. The median of those falls was 0.4 eV (17% of the gap), and the largest 1.9 eV. Counting unstable charges too, 27 of 424 states fell by over 0.1 eV. This record's values include no such further random structures.", "To scale any error here, 0.1 eV is 2.7% of this crystal's gap in HSE06. The tests and other runs of ours that the methods' notes cite mostly used earlier builds of the programs."], "on r²SCAN": ["Aligned by the mean electrostatic potential, HSE06's valence-band top lies 0.94 eV below r²SCAN's, and its conduction-band bottom 0.34 eV above r²SCAN's, whose gap is 2.48 eV with the supercell's settings. Unless it is said below, a deep level stays put while those edges move, so its depth changes by that edge's shift.", "With r²SCAN, VASP also relaxed the states that are stable or nearly so in a larger supercell, of 234 atoms whose images lie 13.5 Å apart, and corrected them likewise. That changed their energies by −0.10 eV at +4, −0.08 eV at +3, −0.08 eV at +2, +0.06 eV at +1, +0.08 eV at +1 with the hole trapped and +0.04 eV at 0. The results include those changes, while the structures and the relaxation that follows a capture are the first cell's. Any other charge takes the change of the nearest one that was repeated without a trapped carrier. Counting from the valence-band top, the first cell alone gave (+4/+3) at 0.11 eV; (+3/+1) unsettled at 0.17 eV; (+1/0) at 1.20 eV.", "The charges' crossing (+3/0) lies 0.56 eV above the valence-band top. At the level (+1/0) the hole is localised on a single O (one with 2 Ge neighbours). Its energy is taken from the orbital that it empties, in the distorted cell with that orbital filled, since r²SCAN would spread it out, and moves with the valence-band top from r²SCAN to HSE06.", "At a charge of 0, it has 3 O at 1.30 Å, where Ge had 6 O at 1.88 to 1.91 Å (of which 3 O are now 2.62 to 2.74 Å away), and lies 1.0 Å off the site. At a charge of +3, with one unpaired electron and 78% of the atoms' spin on two O, it has 4 O at 1.37 to 1.48 Å, where Ge had 6 O at 1.88 to 1.91 Å (of which 2 O are now 2.29 to 2.56 Å away), and lies 0.7 Å off the site, and one O atom has moved 1.6 Å towards the defect's site, and two O have formed a bond of 1.39 Å. At a charge of +4, it has 4 O at 1.31 to 1.98 Å, where Ge had 6 O at 1.88 to 1.91 Å (of which 2 O are now 2.59 to 2.62 Å away), and lies 1.0 Å off the site, and one O atom has moved 1.7 Å off its site, and two O have formed a bond of 1.39 Å. At a charge of +1 the defect has the localised hole. 77% of its orbital is on one O. The O's 2 bonds to Ge, of 1.79 Å, lengthen by 0.11 Å.", "At a charge of +1 the defect can capture an electron from the conduction-band bottom, which frees 2.59 eV. The atoms then move, by 1.4 amu^½ Å in mass-weighted distance, and give 0.99 eV to phonons, so the emission peaks at 1.60 eV. Of that relaxation, 0.33 eV is the correction for the cell's size, mostly for the ions' polarisation beyond it. The motion and its forces are only those within the cell. By the forces that set off that motion, the phonons' mean energy is 78 meV, and so the Huang–Rhys factor is 13. That makes the band 0.65 eV wide at half its height in the cold, and 0.69 eV at 300 K. The two states' parabolas cross 0.65 eV up, which is the classical barrier to capture without light. Any error in HSE06's gap passes into these energies. Stiff modes rule the phonons' mean energy, so the Huang–Rhys factor is a lower bound. In our tests of an earlier version of this method in GaN, emission peaks were 0.15 to 0.9 eV too low, or 4 to 26% of its gap.", "That near the valence-band top, and at so high a charge, (+4/+3) may not lie in the gap at all, given the error of the correction for the cell's size.", "The closed shell at a charge of +2 came out unstable beside a stable open one, from whose structure it may not have been started. So a lower form or spin of it may have been missed, and its energy and levels aren't settled.", "These numbers aren't settled, and are only for information. The charges that came out stable are +4, +3, +1 and 0. With the Fermi level at the valence-band top, the formation energy came out at 3.36 eV at a charge of +2. Counted from the valence-band top, the runs put the level (+3/+1) at 0.25 eV.", "With the Fermi level at the valence-band top, the formation energy is 14.55 eV at a charge of −2. By these runs that charge is never stable, and in a larger cell the defect may not keep it.", "O₂ is taken as no richer than at 1000 K and 1 bar, and all else is at 0 K.", "The size correction reaches 1.7 eV in the first supercell, so the energy at a charge of +4 is less sure. The level (+4/+3) lies inside r²SCAN's own valence band, and would leave the gap if it moved with that edge to HSE06's. Its structure at a charge of +2 isn't described here, and may differ by bonds that are broken or made. HSE06 often makes so wide a gap too narrow, by a few tenths of an eV or, in the widest, by over 2 eV, so levels may lie further from one edge or both than is given, and one just inside the true gap may be missed. The edges' error also passes into the formation energies of charged states, and of those with a shallow or localised carrier.", "At a charge of +4 or +3, some of the holes are in a bond between the host's own O atoms. In r²SCAN the lowest such bond that we found in the perfect crystal, calculated likewise, has its own level (+2/0) 0.73 eV below the valence-band top. The perfect crystal wasn't tried with several such bonds, which may attract each other, so a level at which a second one forms may still be the host's.", "The chemical potentials rest on energies at 0 K in r²SCAN, by our DFT code, of the elements, the host and any competing phases, each relaxed within its symmetry and searched for lower magnetic states in small cells. Those phases were picked from lists of known and predicted crystals by earlier calculations and learned potentials' estimates, so one may have been missed. Unmeasured cells that seem to be only the host with a little of the guest weren't counted.", "The formation energy depends only on the difference between the two chemical potentials, and other pairs may give the same.", "The potentials depend on a compound that is made of molecules, and is counted as a solid at 0 K. If it's a gas in a real growth, the defect's cost could differ by an eV or more.", "Between the charges +3 and 0 this C's Bader charge changes by only 0.23 e, so the carriers that make that difference probably lie mostly on the host's atoms."], "on HSE06": ["Our DFT code then relaxed the perfect cell and eight of the defect's structures in HSE06, on the same lattice. The perfect cell's atoms moved by up to 0.01 Å, which gained 0.04 eV, and the defect's structures were given the same moves beforehand. The valence-band top and the gap of 3.78 eV are HSE06's by our DFT code for the crystal's own cell, whose atoms were relaxed likewise, but on a k-mesh and with its symmetry kept. That widened the gap by 0.02 eV.", "The study in r²SCAN has these doubts. The closed shell at a charge of +2 came out unstable beside a stable open one, from whose structure it may not have been started. So a lower form or spin of it may have been missed, and its energy and levels aren't settled. The hybrid started only from its structures, so a level beside a charge of +2 isn't settled here either.", "At each structure's end our DFT code searched for a lower electronic state, with the net spin free. The atoms were held in that search, so it can miss a state that is lower only once they have moved. For the states that count it found none more than 0.03 eV lower.", "With r²SCAN, VASP also relaxed the states that are stable or nearly so in a larger supercell, of 234 atoms whose images lie 13.5 Å apart, and corrected them likewise. That changed their energies by −0.10 eV at +4, −0.08 eV at +3, −0.08 eV at +2, +0.08 eV at +1 and +0.04 eV at 0. HSE06 wasn't run in that cell, and its energies at those charges are given the same changes. Any other charge takes the change of the nearest one that was repeated without a trapped carrier. Where its own hole is spread and not trapped, that state takes the change of the one without it.", "As the Fermi level rises through the gap, the defect's charge seems to go from +4 to +3, then +1, then 0. (+4/+3) lies 0.44 eV above the valence-band top and 3.34 eV below the conduction-band bottom. (+3/+1) isn't settled, and came out 0.45 eV above the valence-band top and 3.33 eV below the conduction-band bottom. It takes more than one electron at once (negative U), and there the charge +2 lies 0.14 eV higher. (+1/0) lies 0.72 eV above the valence-band top and 3.06 eV below the conduction-band bottom. No negative state was found to be stable in the gap.", "Counting from the valence-band top, the study from r²SCAN's energies, in HSE06's gap of 3.76 eV on r²SCAN's structure, has (+4/+3) at 0.13 eV; (+3/+1) unsettled at 0.25 eV; (+1/0) at 1.16 eV. That study's energy at a charge of +1 isn't plain r²SCAN's, whose self-interaction tends to spread a carrier. The trapped hole's energy is taken from its orbital, as calculated in the same structure without that carrier. Not all of that study's levels are settled.", "At a charge of 0, it has 3 O at 1.29 Å, where Ge had 6 O at 1.87 to 1.92 Å (of which 3 O are now 2.68 to 2.79 Å away), and lies 1.1 Å off the site. At a charge of +1, with one unpaired electron and 81% of the atoms' spin on one O, it has 3 O at 1.29 Å, where Ge had 6 O at 1.87 to 1.92 Å (of which 3 O are now 2.68 to 2.73 Å away), and lies 1.1 Å off the site. At a charge of +3, with one unpaired electron and 81% of the atoms' spin on two O, it has 4 O at 1.37 to 1.46 Å, where Ge had 6 O at 1.87 to 1.92 Å (of which 2 O are now 2.28 to 2.57 Å away), and lies 0.7 Å off the site, and one O atom has moved 1.6 Å towards the defect's site, and two O have formed a bond of 1.38 Å. At a charge of +4, it has 4 O at 1.29 to 2.02 Å, where Ge had 6 O at 1.87 to 1.92 Å (of which 2 O are now 2.63 Å away), and lies 1.0 Å off the site, and one O atom has moved 1.8 Å off its site, and two O have formed a bond of 1.37 Å.", "The defect's own relaxation in HSE06 gained 0.11 eV at +4, 0.04 eV at +3, 0.06 eV at +2, 0.26 eV at +1, 0.08 eV at 0, 0.08 eV at −1 and 0.16 eV at −2. With self-interaction taken out, the study in r²SCAN traps a hole 1.16 eV from the valence-band top, at a charge of +1. Methods can differ by half an eV or more on such a carrier, even on one structure.", "At a charge of +1 the defect can capture an electron from the conduction-band bottom, which frees 3.06 eV. The atoms then move, by 1.6 amu^½ Å in mass-weighted distance, and give 1.29 eV to phonons, so the emission peaks at 1.77 eV. Of that relaxation, 0.33 eV is the correction for the cell's size, mostly for the ions' polarisation beyond it. The motion and its forces are only those within the cell. By the forces that set off that motion, the phonons' mean energy is 74 meV, and so the Huang–Rhys factor is 17. That makes the band 0.73 eV wide at half its height in the cold, and 0.77 eV at 300 K. The two states' parabolas cross 0.61 eV up, which is the classical barrier to capture without light. Any error in HSE06's gap passes into these energies. Stiff modes rule the phonons' mean energy, so the Huang–Rhys factor is a lower bound. This hybrid's light, as it's calculated here, wasn't checked against measurement.", "HSE06 often makes so wide a gap too narrow, by a few tenths of an eV or, in the widest, by over 2 eV, so levels may lie further from one edge or both than is given, and one just inside the true gap may be missed.", "The search can miss holes that are trapped on separate anions, and the hybrid was given a further start for them only where its notes say so, on one choice of atoms. So a state with several holes may lie lower than any here, by some tenths of an eV or more, which would move or add levels on the valence band's side.", "At a charge of +4 or +3, some of the holes are in a bond between the host's own O atoms. In HSE06 the lowest such bond that we found in the perfect crystal, calculated likewise, has its own level (+2/0) 0.55 eV below the valence-band top. The perfect crystal wasn't tried with several such bonds, which may attract each other, so a level at which a second one forms may still be the host's."], "on DD-RSH-CAM": ["Our DFT code then relaxed the perfect cell and eight of the defect's structures in DD-RSH-CAM, on the same lattice. The perfect cell's atoms moved by up to 0.01 Å, which gained 0.12 eV, and the defect's structures were given the same moves beforehand. The valence-band top and the gap of 5.19 eV are DD-RSH-CAM's by our DFT code for the crystal's own cell, whose atoms were relaxed likewise, but on a k-mesh and with its symmetry kept. That widened the gap by 0.04 eV. DD-RSH-CAM's share of exact exchange falls from 100% at short range to 25% at long range, which is the inverse of the crystal's electronic permittivity, and is half way between at 0.3 Å.", "The study in r²SCAN has these doubts. The closed shell at a charge of +2 came out unstable beside a stable open one, from whose structure it may not have been started. So a lower form or spin of it may have been missed, and its energy and levels aren't settled. The hybrid started only from its structures, so a level beside a charge of +2 isn't settled here either.", "At each structure's end our DFT code searched for a lower electronic state, with the net spin free. The atoms were held in that search, so it can miss a state that is lower only once they have moved. For the states that count it found none more than 0.03 eV lower.", "With r²SCAN, VASP also relaxed the states that are stable or nearly so in a larger supercell, of 234 atoms whose images lie 13.5 Å apart, and corrected them likewise. That changed their energies by −0.10 eV at +4, −0.08 eV at +3, −0.08 eV at +2, +0.08 eV at +1 and +0.04 eV at 0. DD-RSH-CAM wasn't run in that cell, and its energies at those charges are given the same changes. Any other charge takes the change of the nearest one that was repeated without a trapped carrier. Where its own hole is spread and not trapped, that state takes the change of the one without it.", "As the Fermi level rises through the gap, the defect's charge seems to go from +4 to +1, then 0. (+4/+1) isn't settled, and came out 1.38 eV above the valence-band top and 3.82 eV below the conduction-band bottom. It takes more than one electron at once (negative U), and there the charge +3 lies 0.01 eV higher and +2 lies 0.25 eV higher. (+1/0) lies 1.94 eV above the valence-band top and 3.26 eV below the conduction-band bottom. No negative state was found to be stable in the gap.", "Counting from the valence-band top, the study from r²SCAN's energies, in HSE06's gap of 3.8 eV, has (+4/+3) at 0.13 eV; (+3/+1) unsettled at 0.25 eV; (+1/0) at 1.16 eV. That puts (+4/+3) 3.62 eV and (+1/0) 2.59 eV below HSE06's conduction-band bottom. That study's energy at a charge of +1 isn't plain r²SCAN's, whose self-interaction tends to spread a carrier. The trapped hole's energy is taken from its orbital, as calculated in the same structure without that carrier. Not all of that study's levels are settled.", "At a charge of 0, it has 3 O at 1.28 Å, where Ge had 6 O at 1.87 to 1.92 Å (of which 3 O are now 2.72 to 2.83 Å away), and lies 1.1 Å off the site. At a charge of +1, with one unpaired electron and 87% of the atoms' spin on one O, it has 3 O at 1.28 Å, where Ge had 6 O at 1.87 to 1.92 Å (of which 3 O are now 2.71 to 2.77 Å away), and lies 1.1 Å off the site. At a charge of +4, it has 4 O at 1.28 to 2.05 Å, where Ge had 6 O at 1.87 to 1.92 Å (of which 2 O are now 2.66 Å away), and lies 1.0 Å off the site, and one O atom has moved 1.8 Å off its site, and two O have formed a bond of 1.36 Å.", "At a charge of +2 it can rearrange, but the best such structure that was found misses being stable by 0.25 eV where it comes nearest: it has 4 O at 1.39 Å, where Ge had 6 O at 1.87 to 1.92 Å (of which 2 O are now 2.25 to 2.69 Å away), and lies 0.7 Å off the site, and one O atom has moved 1.6 Å towards the defect's site, and two O have formed a bond of 1.39 Å.", "The defect's own relaxation in DD-RSH-CAM gained 0.30 eV at +4, 0.17 eV at +3, 0.16 eV at +2, 0.57 eV at +1, 0.21 eV at 0, 0.21 eV at −1 and 0.46 eV at −2. With self-interaction taken out, the study in r²SCAN traps a hole 1.16 eV from the valence-band top, at a charge of +1. Methods can differ by half an eV or more on such a carrier, even on one structure.", "At a charge of +1 the defect can capture an electron from the conduction-band bottom, which frees 3.26 eV. The atoms then move, by 1.6 amu^½ Å in mass-weighted distance, and give 1.41 eV to phonons, so the emission peaks at 1.85 eV. Of that relaxation, 0.34 eV is the correction for the cell's size, mostly for the ions' polarisation beyond it. The motion and its forces are only those within the cell. By the forces that set off that motion, the phonons' mean energy is 75 meV, and so the Huang–Rhys factor is 19. That makes the band 0.77 eV wide at half its height in the cold, and 0.81 eV at 300 K. The two states' parabolas cross 0.61 eV up, which is the classical barrier to capture without light. Any error in DD-RSH-CAM's gap passes into these energies. Stiff modes rule the phonons' mean energy, so the Huang–Rhys factor is a lower bound. This hybrid's light, as it's calculated here, wasn't checked against measurement.", "In our tests on oxides of Zn, Cd or main-group metals, DD-RSH-CAM's gap was usually wider than the measured one, in nine of them by 0.7 eV on average. So this gap may be too wide, and levels may lie nearer one edge or both than is given.", "The search can miss holes that are trapped on separate anions, and the hybrid was given a further start for them only where its notes say so, on one choice of atoms. So a state with several holes may lie lower than any here, by some tenths of an eV or more, which would move or add levels on the valence band's side.", "At a charge of +4, some of the holes are in a bond between the host's own O atoms. In DD-RSH-CAM the lowest such bond that we found in the perfect crystal, calculated likewise, has its own level (+2/0) 0.50 eV above the valence-band top. The perfect crystal wasn't tried with several such bonds, which may attract each other, so a level at which a second one forms may still be the host's."]}, "run_times": ["HSE06 single point, with a search for lower states, in our DFT code, 2 runs (96 atoms): 311 to 521 s each on 8 vCPUs (AMD EPYC, Intel Xeon).", "HSE06 relaxation, with a search for lower states, in our DFT code, 9 runs (96 atoms): 208 to 3,651 s each on 8 vCPUs (AMD EPYC, Intel Xeon).", "HSE06 band edges of the host in our DFT code (6 atoms): 5 s on 16 vCPUs (AMD EPYC).", "HSE06 relaxation of the host's own cell in our DFT code (6 atoms): 18 s on 8 vCPUs (AMD EPYC).", "HSE06 band edges of the host in our DFT code (6 atoms): 11 s on 8 vCPUs (AMD EPYC).", "DD-RSH-CAM single point, with a search for lower states, in our DFT code, 2 runs (96 atoms): 351 to 430 s each on 8 vCPUs (AMD EPYC).", "DD-RSH-CAM relaxation, with a search for lower states, in our DFT code, 9 runs (96 atoms): 293 to 6,775 s each on 8 vCPUs (AMD EPYC, Intel Xeon).", "DD-RSH-CAM band edges of the host in our DFT code (6 atoms): 8 s on 16 vCPUs (AMD EPYC).", "DD-RSH-CAM relaxation of the host's own cell in our DFT code (6 atoms): 23 s on 8 vCPUs (AMD EPYC).", "DD-RSH-CAM band edges of the host in our DFT code (6 atoms): 26 s on 8 vCPUs (AMD EPYC).", "HSE06 single point of a reference in our DFT code, 2 runs (2 to 4 atoms): 20 to 24 s each on 8 vCPUs (AMD EPYC).", "r²SCAN single point, with a search for lower states, in our DFT code, 5 runs (96 atoms): 49 to 168 s each on 8 vCPUs (AMD EPYC, Intel Xeon).", "r²SCAN single point of a reference in our DFT code, 2 runs (2 to 4 atoms): 4 s each on 8 vCPUs (AMD EPYC).", "G₀W₀ of the host in our DFT code (6 atoms): 15 s on 16 vCPUs (Intel Xeon).", "G₀W₀ of a doped supercell in our DFT code (96 atoms): 211 s on 16 vCPUs (Intel Xeon)."]}